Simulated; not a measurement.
{"formula": "SrLaAsSe", "space_group": "R3m", "property": "point defect", "of": {"defect": "As on Se's site"}, "method": {"name": "DD-RSH-CAM supercell at one k-point, with the atoms held where r²SCAN+rVV10 left them after a search in PBEsol, and corrected for its size", "program": "VASP 6.6.1, with our DFT code for the band gap and the permittivities, and pydefect 0.10.1 for the correction"}, "notes": ["Charges from +1 to −1 were calculated, in a supercell of 48 atoms whose images lie 11.7 Å apart. There, at one mean-value k-point, away from Γ, VASP relaxed eight defect structures with PBEsol, and then, with r²SCAN+rVV10, the best at each charge that the defect held. A relaxation stops, often at its first step in the second functional, once it is predicted to gain under 4 meV more in the first or 8 meV in the second, and that gain is counted. One that runs out of steps may have up to 50 meV left. The size correction (after Kumagai and Oba) uses a static permittivity of 14.8 to 19.6 by axis.", "Only the nearest neighbours are listed, so longer bonds may be left out.", "A shallow level's depth isn't the hybrid's own, since the model takes its mass and permittivity from the study in r²SCAN.", "The remaining notes are on the crystal's structure and ground state.", "The gap in r²SCAN+rVV10 is typically 20 to 30% too narrow, by our tests."], "caution": "Some of these results are doubtful; see the notes after them.", "values": {"host_band_gap_eV": 1.47, "stable_charges": [0, -1], "transition_levels": [{"charges": "0/-1", "above_valence_band_eV": 0.03, "below_conduction_band_eV": 1.43, "kind": "shallow acceptor"}]}, "structure": {"cell": {"a": 4.402, "c": 21.583}, "sites": [["Sr", "3a", 0, 0, 0], ["La", "3a", 0, 0, 0.4933], ["As", "3a", 0, 0, 0.753], ["Se", "3a", 0, 0, 0.2456]], "relaxed_in": "r²SCAN+rVV10", "starting_structure": "a calculated one from the Alexandria database"}, "ground_state": {"method": "r²SCAN+rVV10", "program": "our DFT code", "energy_above_hull_meV_per_atom": 65, "magnetic_order": "none"}, "notes_on_the_results": {"notes": ["VASP then ran DD-RSH-CAM on two of the defect's structures and on the perfect cell, with the atoms held. Those are the states that were stable in r²SCAN or might become so, and the hybrid hasn't tested any other charge. The valence-band top is the perfect cell's highest level, moved by r²SCAN's step from its k-point to the true top, and the gap of 1.5 eV is DD-RSH-CAM's by our DFT code. DD-RSH-CAM's share of exact exchange falls from 100% at short range to 13% at long range, which is the inverse of the crystal's electronic permittivity, and is half way between at 0.4 Å.", "As the Fermi level rises through the gap, the defect's charge goes from 0 to −1. (0/−1) is shallow: no deeper state of its hole was found, and a hydrogen-like model with a calculated band mass of 0.79 free-electron masses binds it by roughly 0.034 eV. No positive state was found to be stable in the gap.", "Counting from the valence-band top, the study from r²SCAN+rVV10's energies, in HSE06's gap of 1.4 eV, has (0/−1) shallow, about 0.034 eV from the valence-band top by a hydrogen-like model.", "At a charge of −1, it has 3 La at 3.05 Å and 3 Sr at 3.16 Å, where Se had 3 La at 3.14 Å and 3 Sr at 3.17 Å.", "In DD-RSH-CAM some of the charge is in a band at a charge of 0, so that state is left out.", "Much of the conduction-band bottom lies on La, whose 4f levels r²SCAN+rVV10 misplaces, so the defect's levels are less sure than usual.", "These further numbers aren't settled. A state at a charge of 0 isn't counted, since some of the charge is in a band. If it is counted, then by DD-RSH-CAM's own states, at 0 and −1, (0/−1) lies 0.32 eV above the valence-band top. The energy of so spread a hole depends on the cell. At its one k-point, the perfect crystal's highest filled level lies 0.14 eV below the valence-band top, and the hole gains up to 0.21 eV by exchange with itself."], "on_the_method": {"known_error": "This sort of defect wasn't checked systematically, but donors' levels deeper than 0.1 eV were 0.4 eV from measured ones on average, and anion vacancies' 0.2 eV."}}, "run_times": {"this_property": ["Our DFT code, r²SCAN DFPT permittivity and Born charges with their ground state (4 atoms, 196 k-points, further k-points of its own for the field's response): 71 s on 4 vCPUs (AMD EPYC).", "Our DFT code, RPA@r²SCAN dielectric matrix at one q-point with its ground state (4 atoms, 4 k-points, 1,084 empty bands, 150 eV screening cutoff): 10 s on 16 vCPUs (Intel Xeon).", "Our DFT code, DD-RSH-CAM single point (4 atoms, 108 k-points): 30 s on 16 vCPUs (Intel Xeon).", "Our DFT code, r²SCAN single point, 2 runs (4 atoms): 5 s (108 k-points) and 9 s (338 k-points) on 4 vCPUs (AMD EPYC).", "Our DFT code, r²SCAN single point with band energies, 3 runs (4 atoms): from 5 s (108 k-points, bands at 8 k-points) to 11 s (108 k-points, bands at 69 k-points) on 4 vCPUs (AMD EPYC), summing to 24 s.", "Our DFT code, HSE06 single point (4 atoms, 108 k-points): 16 s on 16 vCPUs (AMD EPYC).", "Our DFT code, r²SCAN DFPT Γ-point phonons, permittivity and Born charges with their ground state (4 atoms, 196 k-points, further k-points of its own for the field's response): 23 s on 16 vCPUs (AMD EPYC).", "pydefect, finite-size charge corrections, 9 runs: 2 to 3 s each on 4 vCPUs, summing to 26 s.", "Its runs, timed or not, include those on the perfect crystal, and the semilocal search for the defect's structures."]}}